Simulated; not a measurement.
{"formula": "RhSbTe4", "space_group": "P2/m", "property": "electric field gradients and quadrupole couplings", "method": {"name": "r²SCAN+rVV10", "program": "dft", "known_error": "In our tests on 74 crystals, 83 quadrupole couplings of various elements lay typically 10% from the measured ones, and within 25% four times in five, though small ones can be far off."}, "notes": ["The gradients are for atoms at rest. Vzz is the tensor's principal value of largest size. A coupling is the size of eQVzz/h, for the isotope's tabulated quadrupole moment Q (Stone, IAEA, INDC(NDS)-0833, 2021). A site's number counts its element's sites in the structure's order.", "Spin–orbit coupling is left out, which can move the gradients at and beside Sb and Te. In our tests it moved some heavy elements' by next to nothing, and Bi's in Bi₂Se₃ by over half."], "caution": "Some of these results are doubtful; see the notes after them.", "values": {"sites": {"Rh": {"Vzz_1e21_V_per_m2": -1.54, "asymmetry": 0.43}, "Sb": {"Vzz_1e21_V_per_m2": 6.98, "asymmetry": 0.78, "Vzz_axis": "at 48° to its shortest bond (to Te)", "isotope": "121Sb", "quadrupole_coupling_size_MHz": 91.6, "highest_NQR_line_MHz": 25.1}, "Te1": {"Vzz_1e21_V_per_m2": -10.6, "asymmetry": 0.92}, "Te2": {"Vzz_1e21_V_per_m2": 15.8, "asymmetry": 0.95}}}, "structure": {"cell": {"a": 5.509, "b": 4.078, "c": 7.287, "beta": 91.95}, "sites": [["Rh", "1a", 0, 0, 0], ["Sb", "1f", 0, 0.5, 0.5], ["Te", "2m", 0.2879, 0, 0.3031], ["Te", "2n", 0.2596, 0.5, 0.8666]], "relaxed_in": "r²SCAN+rVV10", "starting_structure": "a calculated one from the Alexandria database"}, "ground_state": {"method": "r²SCAN+rVV10", "program": "dft", "energy_above_hull_meV_per_atom": 48, "magnetic_order": "none"}, "notes_on_the_results": {"notes": ["By Löwdin's projections, Sb's p orbital along the axis of Vzz holds 0.94 electrons, and the two across it 0.99 each on average. These counts move charge from anions to cations, so they compare only between sites with like neighbours, and to about 0.03 electron. In our tests an imbalance of under 0.2 electron followed the gradient poorly.", "At Rh, Te1 and Te2, a coarser mesh of k-points may change the gradient by up to a quarter, or by 0.04 × 10²¹ V/m² where it is small.", "Where the asymmetry is near 1, Vzz's sign and axis say little."]}, "run_times": {"this_property": ["r²SCAN+rVV10 single point with electric field gradients, 2 runs (6 atoms): 15 s (1,120 k-points) and 23 s (2,340 k-points) on 16 vCPUs (AMD EPYC).", "r²SCAN+rVV10 single point (6 atoms, 540 k-points): 12 s on 16 vCPUs (AMD EPYC).", "Together these used 13 vCPU-minutes."]}}